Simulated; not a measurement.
{"formula": "Ba8Ge2Si", "space_group": "C2/m", "property": "band gap and magnetic moments under pressure", "method": {"name": "r²SCAN, from cells of slightly less and more volume with the shape and atoms relaxed, at 0 K", "program": "dft", "known_error": "In our tests of r²SCAN on nine mostly stiff crystals without moments, the gap's dE/d ln V was on average 1.0 eV from the measured one and its dE/dP 7 meV per GPa, though a soft crystal's error per GPa can be many times that, and those tests say nothing of a magnet's slopes."}, "notes": ["The remaining notes are on the crystal's structure and ground state.", "r²SCAN can choose the wrong magnetic order, or give one to a crystal that really has none."], "caution": "Some of these results are doubtful; see the notes after them.", "values": {"gap_slope_with_pressure_meV_per_GPa": -28.2, "gap_slope_with_log_volume_eV": 0.46, "least_direct_gap_slope_with_log_volume_eV": 0.17, "log_moment_slope_with_log_volume": 0.51, "hydrostatic_bulk_modulus_GPa": 16.4}, "structure": {"cell": {"a": 21.505, "b": 5.648, "c": 7.847, "beta": 101.67}, "sites": [["Ba", "4i", 0.0888, 0, 0.4133], ["Ba", "4i", 0.1614, 0, 0.9593], ["Ba", "4i", 0.2833, 0, 0.6758], ["Ba", "4i", 0.4616, 0, 0.1965], ["Ge", "4i", 0.3055, 0, 0.2675], ["Si", "2a", 0, 0, 0]], "relaxed_in": "r²SCAN", "starting_structure": "a calculated one from the Alexandria database"}, "ground_state": {"method": "r²SCAN", "program": "dft", "energy_above_hull_meV_per_atom": 78, "band_gap_eV": 0.11, "magnetic_order": "antiferromagnetic"}, "notes_on_the_results": {"notes": ["With 1% less and more volume (steps of 0.01 in ln V), and the shape and atoms relaxed, in the same magnetic order, the pressure changes by +0.17 and −0.16 GPa, which is a bulk modulus of 16.4 GPa. Each 1% of volume changes a by 0.33%, b by 0.25% and c by 0.35%, and the angles too.", "The r²SCAN gap changes by −5 meV when squeezed and by +4 meV when stretched, so dE/d ln V is 0.46 eV and dE/dP is −28.2 meV per GPa.", "The least direct gap changes by −2 meV when squeezed and by +1 meV when stretched, so its dE/d ln V is 0.17 eV and its dE/dP is −10.3 meV per GPa.", "The integral of the spin density's size, which is 0.22 μB per atom, changes by −0.53% when squeezed and by +0.49% when stretched, so d ln m/d ln V is 0.51.", "A slope of under 1 eV in the volume is within the method's error, so even its sign is unsure.", "The remaining notes are on the crystal's structure and ground state.", "In its magnetic order, a distortion shifts atoms by up to 0.01 Å, which is averaged out in the structure that is given.", "In r²SCAN, a gap as narrow as this crystal's is often half the real one, or less."]}, "run_times": {"this_property": ["r²SCAN relaxation in a fixed cell, 9 runs (22 atoms, 48 k-points, spin-polarised): from 61 s (1 step) to 4.4 min (4 steps) on 16 vCPUs, summing to 24 min.", "r²SCAN single point with band energies, 3 runs (22 atoms, 48 k-points, bands at 120 k-points, spin-polarised): 89 s to 4.0 min each on 16 vCPUs, summing to 8.8 min.", "Together these used 8.7 vCPU-hours."]}}